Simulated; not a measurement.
{"fragment": "SiH2F", "formula": "SiH2F", "face": "Ti₅Si₃(0001)", "about": "Part of a network of reactions for the thermal atomic layer deposition of Ti5Si3 on itself. The slab was cut from the crystal at rev-vdW-DF2's lattice (a = 7.444, c = 5.105 Å), and is 7.7 Å thick, with its lowest 53% of atoms held and Si and Ti outermost. In rev-vdW-DF2 it had the lowest surface energy of 13 endings of 3 low-index faces that aren't polar, each in its smallest cell, at chemical potentials midway between those of the film's equilibria with its two neighbouring solids. It's a magnet in rev-vdW-DF2, with up to 0.3 μB on an atom, and the learned potentials that proposed its structures take no spin. In rev-vdW-DF2's tests of this slab with Cl, CO and an adatom, a finer k-mesh than the energies' moved an energy of adsorption by up to 0.005 eV (0.2%), and more held layers by 0.08 eV (3.8%), where the percentages are of those energies' mean size. The moments lie in the slab's held underside, and the calculated crystal has none. They vary by a few μB a cell with the method and the k-mesh, at little cost in energy. r²SCAN+rVV10 would make the clean slab a stronger magnet, and 10 meV an atom lower than without spin, but that state isn't used.", "method": "Plane-wave PAW DFT. rev-vdW-DF2 made the structures and vibrations, from starts that learned potentials proposed, and r²SCAN+rVV10, optB88-vdW and RPBE are single points on those structures. optB88-vdW is close kin to rev-vdW-DF2, so their agreement shows little, and RPBE has no dispersion, so it binds large fragments too weakly. A star marks what is adsorbed. Each fragment is alone in its cell on a clean face, where a film that grows is crowded and rough. Energies are electronic, with no zero-point energy unless they say so. The slab is Ti54Si36, with its lowest 48 atoms held, in a cell of 1.44 nm² by 25 Å, with a dipole correction. Its k-mesh is 2×2 shifted for structures and 3×3 shifted for energies, which are extrapolated from a Gaussian smearing of 0.2 eV. Each energy had a search for lower electronic states. rev-vdW-DF2's also tested for a magnet, and the other methods have spin only where it found one. Free molecules and solids were relaxed in rev-vdW-DF2 too, in cells and meshes of their own, and each method has one cutoff for them and the slab. Atoms count as bonded within 1.22 times the sum of their covalent radii plus 0.1 Å, and hollows of different stacking aren't told apart. Wavenumbers are with the slab held still, so by the reduced mass the stretch of a bond to one of its atoms is too low, by up to about half where that atom is much the lighter.", "search": "The learned potential PET-MAD relaxed 40 starts, which were made by docking it at random sites. It then tried 16 changes to the lowest. Another learned potential relaxed 96 more starts. DFT relaxed 3 of the proposed structures.", "known_errors": ["Against 9 binding energies of H, O and small molecules on Ru, Rh and Ir, derived from measurements, the mean absolute error was 0.33 eV (29% of the mean size) in rev-vdW-DF2, 0.49 (43%) in r²SCAN+rVV10, 0.33 (29%) in optB88-vdW and 0.29 (25%) in RPBE. In rev-vdW-DF2, all of them were too strong. RPBE's error is mostly that of NH₃ and two alkanes, which it binds too weakly or not at all. In rev-vdW-DF2, 7 differences between them of over 0.2 eV (0.61 on average) were 25% off, and 100% had the right sign. So rev-vdW-DF2 missed our pass mark (0.2 eV and 25%, with differences under 50% off and 85% right in sign). Trends between faces are barely tested. No measured case had a halogen, a precursor or a large ligand, or was on Mo or a compound.", "A random 75 early fragments were searched again, about three times as hard and from another seed. In rev-vdW-DF2 that found a state over 0.1 eV lower (3% of a mean formation energy) in 6 of them, by at most 0.8 eV. The larger ones among them had had about 50 to 65 starts on PET-MAD, where later ones have 112."], "first_starts_that_became_something_else_on_PET-MAD": {"SiH* + F* + H*": 4, "SiHF* + H*": 1}, "formation_energy_eV": {"reaction": "HF(g) + SiH4(g) → SiH2F* + 1.5 H2(g)", "rev-vdW-DF2": -3.25, "r²SCAN+rVV10": -3.4, "optB88-vdW": -3.19, "RPBE": -2.47, "range": "0.93 eV, 30% of their mean size (0.21 eV without RPBE)", "signs": "agree"}, "in_rev-vdW-DF2": {"bonded": "Si to 3 Ti; H to 1 Ti (×2)", "bonds_to_the_slab_Å": {"Si2–Ti(s)": [2.5, 2.5, 2.7], "H3–Ti(s)": [1.98], "H4–Ti(s)": [1.98]}, "own_bonds_Å": {"F1–Si2": 1.62, "Si2–H3": 1.59, "Si2–H4": 1.59}, "bader_charge_e": -0.78, "bader_charges_e": {"F1": -0.86, "Si2": 1.38, "H3": -0.65, "H4": -0.65}, "work_function_eV": {"clean": 4.54, "with_it": 4.78}, "d_band_centre_of_the_bonded_atoms_when_clean_eV": 0.95, "moment_of_the_cell_μB": {"clean": 2.07, "with_it": 0.01}, "largest_move_of_a_slab_atom_Å": 0.14, "wavenumbers_cm-1": "78 125 188 250 302 593 617 823 1073 1176 1611 1649", "poses_and_their_eV_above_it_on_the_structures_mesh": [["Si to 3 Ti; H to 1 Ti (×2)", 0.0], ["F to 1 Ti; Si to 3 Ti; H to 1 Ti", 0.11]], "structure_Å": "F1 0.00 0.00 2.99; Si2 0.73 -0.42 1.61; H3 0.83 -2.00 1.82; H4 2.15 0.27 1.82; Ti(s) 0.55 -2.21 -0.13; Ti(s) -0.97 0.56 -0.24; Ti(s) 2.19 0.62 -0.13"}, "doubts": ["Some of these results are doubtful; see the notes after them."], "notes_on_the_results": {"doubts": ["It has no spin in r²SCAN+rVV10, which would make the slab a stronger magnet. Its energy includes rev-vdW-DF2's change with spin less the clean slab's, of -0.01 eV.", "It had the program's warning on its electronic state: unconfirmed state."]}, "run_times": ["a search for a fragment's poses with the learned potential PET-MAD (94 atoms): 184 s on 16 vCPUs (AMD EPYC).", "relaxations with a learned potential, and not DFT (94 atoms): 10 s on one shared H100.", "rev-vdW-DF2 relaxation of a slab, 4 runs (90 to 94 atoms): 360 to 1,612 s each on 16 vCPUs (AMD EPYC, Intel Xeon).", "rev-vdW-DF2 single point on a slab, with a search for lower electronic states, 5 runs (90 to 94 atoms): 38 to 9,352 s each on 16 vCPUs (AMD EPYC, Intel Xeon).", "r²SCAN+rVV10 single point on a slab, with a search for lower electronic states, 2 runs (90 to 94 atoms): 334 to 384 s each on 16 vCPUs (Intel Xeon).", "optB88-vdW single point on a slab, with a search for lower electronic states, 2 runs (90 to 94 atoms): 889 to 1,676 s each on 16 vCPUs (AMD EPYC).", "RPBE single point on a slab, with a search for lower electronic states, 2 runs (90 to 94 atoms): 1,175 to 1,405 s each on 16 vCPUs (AMD EPYC).", "rev-vdW-DF2 force constants of an adsorbate by finite differences in the DFT code (94 atoms): 1,340 s on 16 vCPUs (AMD EPYC)."]}